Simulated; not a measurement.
{"defect": "a dangling bond on N, backed by two Si", "passivant": "H", "place": "1.6 Å into the amorphous Si₃N₄ from interface 2, Si₃N₄ under SiO₂", "stack": "SiO₂ on Si₃N₄ (model 2)", "series": ["H on the dangling bonds in a stack of SiO₂ on Si₃N₄ (model 2)"], "model": "The clean cell has 264 atoms and is 11.3 × 11.3 Å in the plane. It repeats 14 Å of amorphous Si₃N₄ and 12 Å of amorphous SiO₂, with no vacuum. The two glasses are one small, fully bonded network, of about 2.8 g/cm³ in the nitride and 2.3 in the oxide. 11% of the nitride's atoms are H, which its band edges and permittivity leave out. The cell is one of 48 networks that were annealed by switching bonds under a model of springs, with 17 H atoms on chosen sorts of site. The learned potential PET-MAD relaxed the lowest, and r²SCAN chose among eight for a low energy, a clean gap and a usual density. The cell was aged until 47 anneals and pushes with PET-MAD proposed nothing that r²SCAN put 0.01 eV lower. r²SCAN then relaxed its atoms and its period. A real interface has many local structures, and this is only one.", "method": "Plane-wave PAW DFT in our DFT code, with waves that fade out about a cutoff of 510 eV and end at 561, the one k-point (¼, ¼, ¼) and 0.01 eV of Gaussian smearing. The meta-GGA r²SCAN and the screened hybrid HSE06 each relaxed all the atoms, at a fixed lattice. The learned potential PET-MAD, which knows no charge, relaxed 11 starts of the bare defect and 14 with the passivant, and proposed their forms. Rough neutral single points, and then the relaxed states' orbitals, suggested which charges could be stable with the Fermi level between about -1.6 and 4.9 eV on HSE06's scale below. No charge past ±4 was tried, nor past ±2 in a cell that differs from the clean one only by an O atom or an added H. r²SCAN relaxed the likeliest forms, and any that were built by rule, with the charge +4, +3, +2, +1, 0 or −1 when bare and +2, +1 or 0 with the passivant. In each charge that the passivated one held, it also relaxed any new form among the lowest two that another learned potential found from those forms and 32 or more distortions. HSE06 relaxed the lowest of them, and further starts. Each charge's lowest state was then solved again with a free spin and a search for lower electronic states. A charge counts only if it stays at the defect, and its periodic images are removed by this study's own solution of Komsa and Pasquarello's model for layered dielectrics. The single points are only of the charges that HSE06 holds. So small a cell can't show a shallow level. A layer's band edges are calculated apart, in the same functional on a k-mesh, and lined up by the potential at its inner atoms. They are the bulk material's, and lack a thin layer's confinement, though a monolayer's are those of the lone sheet. A crystal's have r²SCAN's shift from spin–orbit coupling, which nothing else has, and a glass's lie in the tails of its bands. No energy has vibrations or temperature.", "known_errors": "Against 10 measured activation energies of H₂'s reaction with dangling bonds and of the H's loss, with zero-point terms, HSE06 was 0.35 eV off on average (16% of their size). That missed our marks, but beat predicting no change between like cases. The others' mean misses were: HISS 0.36 eV (17%), r²SCAN 0.39 eV (18%). At the Si and Ge of a channel, its barriers counted from H₂ in the gas were on average 0.33 eV too low (21%), and its energies to free an H atom 0.48 eV too high (18%). Some of the measured barriers count from H₂ dissolved in the oxide, which could move that first error by 0.1 eV (6%) either way. Those are all in Si, SiGe, SiC or SiO₂, and no other material's, passivant's or step's energy was checked. r²SCAN's anharmonic X–H stretches were on average 2.6% from 12 measured ones, some of them on free surfaces. That failed our check, as it did no better between like cases than predicting no change. Against 10 measured levels of dangling bonds at Si and SiC under SiO₂, HSE06 was 0.58 eV off on average (28% of the gap). That failed our check, as it did no better between like cases than predicting no change. On Si its +1/0 levels were on average 0.31 eV too low (28%), and its 0/−1 levels 0.13 eV too high (12%). On SiC those of a C adatom over a second-layer C, which may not be the measured centre, were 2.01 eV too high (62%). Against 46 measured levels of main-group defects in bulk crystals, placed in the middle of such stacks' channels, HSE06 gave a value for 43, and was 0.13 eV off on average (7% of the gap). That missed our marks, but beat predicting no change between like cases. Against 24 measured levels of transition metals placed likewise, HSE06 was 0.18 eV off on average (13% of the gap). That passed our check. Against 9 measured levels in insulators, which are less surely assigned, HSE06 gave a value for 7, and was 0.54 eV off on average (8% of the insulator's calculated gap), mostly too low. That missed our marks, but beat predicting no change between like cases. Against 36 measured valence offsets at insulators, HSE06 was 0.73 eV off on average (36% of their size), mostly too low. That missed our marks, but beat predicting no change between like cases. HSE06's isotropic hyperfine couplings were a median of 22% from 9 measured ones. That missed our marks, but beat predicting no change between like cases. This stack's HSE06 barrier for holes from amorphous Si₃N₄ into amorphous SiO₂, as a mean over its interfaces, is 0.03 eV (1%) over one laboratory's measurement. At the nitride's K centre (a dangling bond on Si with three N behind it), HSE06 had the neutral's spin on that Si, as measured, at 6 of 6 sites, and the measured negative U at 2 of 6 sites (with no value at 1). The mean of its two levels was 1.22 eV too low (27% of the gap). This is no independent check. A 4×4 k-mesh moved r²SCAN's formation energies of seven defects by up to 0.03 eV (about 1%) in a stack on Si that is 12 Å wide, and a Si vacancy's by 0.18 eV (about 5%) in one of 11 Å. The search for forms had one round unless the method says two, and it can miss a lower one, above all in a glass. After one round, a harder search put some charge over 0.1 eV lower in r²SCAN in 18 of 70 random defects, by 0.55 eV on average (19% of those formation energies) and up to 1.3. After two, a third round did so in 8 of 50 others, by 0.47 eV on average (23% of those formation energies) and up to 1.0. A state with fewer than two unpaired electrons had our DFT code's light search for lower electronic states, and its standard one lowered none of 180 such states. In 139 defects, VASP's r²SCAN levels on the same structures differed by 0.02 eV on average (0.8% of the first layer's HSE06 gap). In 73 cases drawn at random, a wider search from another seed found a passivated form over 0.1 eV lower in r²SCAN for 21, by up to 3.44 eV (74% of its binding energy). In 69 cases, VASP's r²SCAN binding energy on the same structures differed by 0.03 eV on average (0.5%).", "notes": ["The passivated site is the clean stack's own, which was built round this H.", "In each charge the search preferred forms in which the passivant stays as a cap on that atom. One with other bonds can be lower.", "At a level outside the gap of amorphous Si₃N₄, one of the two charges would in time give its carrier to those bands. It stays at the defect here, since this thin cell's gap is wider or its own atoms hold it.", "Bare: A level within about 1 eV of an edge of amorphous Si₃N₄ may be that of a carrier which the glass traps by itself, beside the defect.", "With the passivant: A level within about 1 eV of an edge of amorphous Si₃N₄ may be that of a carrier which the glass traps by itself, beside the defect."], "conventions": "Edges, levels and orbitals count from each functional's own valence edge of amorphous Si₃N₄, where that layer comes nearest to the bare defect. A built-in field makes that edge vary with depth, which moves any energy that changes the charge. A binding energy is what it takes to remove the passivant, and a reaction energy is negative where passivation gives energy off. An energy at an edge or at mid-gap has the Fermi level there in amorphous Si₃N₄, and each defect in its lowest held charge. Atoms keep their numbers in the clean stack, added ones follow those, and z runs across the layers. Each near atom is at its periodic image nearest the defect, so a bond may cross the cell's edge. An IAO charge is an atom's charge in our DFT code's intrinsic atomic orbitals.", "band_edges_eV": {"HSE06": {"amorphous Si₃N₄": {"valence": 0.0, "conduction": 4.44}, "amorphous SiO₂": {"valence": -2.62, "conduction": 4.85}}, "HISS": {"amorphous Si₃N₄": {"valence": 0.0, "conduction": 5.27}, "amorphous SiO₂": {"valence": -2.86, "conduction": 5.69}}, "TASK": {"amorphous Si₃N₄": {"valence": 0.0, "conduction": 4.51}, "amorphous SiO₂": {"valence": -2.59, "conduction": 5.91}}, "r²SCAN": {"amorphous Si₃N₄": {"valence": 0.0, "conduction": 3.55}, "amorphous SiO₂": {"valence": -2.37, "conduction": 3.99}}}, "binding_energy_eV": {"against a free H atom": {"with both in charge 0": {"HSE06": 4.92, "HISS": 4.99, "r²SCAN": 4.83}, "at the valence edge": {"HSE06": 4.92, "r²SCAN": 4.83}, "at mid-gap": {"HSE06": 3.8, "HISS": 4.0, "r²SCAN": 3.57}, "at the conduction edge": {"HSE06": 1.58, "HISS": 1.36, "r²SCAN": 1.8}}}, "reaction_energy_at_mid-gap_eV": {"exchanging atoms with H₂ molecules": {"HSE06": -1.54, "HISS": -1.73, "r²SCAN": -1.24}}, "effect on the gap of amorphous Si₃N₄": {"bare, it has a deep level in the gap; with the passivant, it is neutral across the gap": ["HSE06", "TASK", "r²SCAN"], "bare, it has a deep level in the gap; with the passivant, it is neutral across the gap, apart from carriers that the stack's own atoms trap beside it": ["HISS"]}, "lowest_held_charges_as_the_Fermi_level_rises_through_that_gap": {"bare": {"HSE06": ["0", "−1"], "HISS": ["0", "−1"], "TASK": ["0", "−1"], "r²SCAN": ["0", "−1"]}, "passivated": {"HSE06": ["0"], "HISS": ["+1 (with carriers in a trap beside the site)", "0"], "TASK": ["0"], "r²SCAN": ["0"]}}, "charge_transition_levels_eV": {"bare": {"+1/0": {"HSE06": -0.54, "HISS": -0.27, "TASK": -1.37, "r²SCAN": -1.33}, "0/−1": {"HSE06": 1.1, "HISS": 1.64, "TASK": 0.48, "r²SCAN": 0.52}}, "passivated": {"+1/0, with carriers in a trap beside the site": {"HSE06": -0.05, "HISS": 0.24, "TASK": -0.53, "r²SCAN": -0.46}}}, "agreement_of_the_functionals": {"spread_of_the_binding_energy_at_mid-gap": "0.43 eV, or 11% of HSE06's binding energy", "all_give_the_reaction_with_the_elements_one_sign": true}, "bare_at_mid-gap_in_HSE06": [{"charge": "−1", "net_spin_moment_mu_B": 0, "atoms": [{"atom": "N80", "bonds_angstrom": {"Si132": 1.642, "Si189": 1.654}, "bond_angles_degrees": [119.5], "iao_charge": -1.17, "iao_charge_in_the_clean_stack": -1.03}], "largest_move_of_a_host_atom_angstrom": {"within 5 Å": 0.25, "beyond": 0.06}, "localised_orbitals": [{"eV": 0.17, "spin": "both", "filling": 1.0, "share_on_the_near_atoms": 0.85, "largest_shares": {"N80": 0.41, "N86": 0.15}}, {"eV": 0.39, "spin": "both", "filling": 1.0, "share_on_the_near_atoms": 0.73, "largest_shares": {"N74": 0.31, "N56": 0.18, "N80": 0.12, "N46": 0.05}}, {"eV": 0.75, "spin": "both", "filling": 1.0, "share_on_the_near_atoms": 0.93, "largest_shares": {"N80": 0.58, "N72": 0.09}}], "included_correction_for_periodic_images_eV": 0.15}], "passivated_in_HSE06": [{"charge": "+1", "net_spin_moment_mu_B": 1, "atoms": [{"atom": "N80", "bonds_angstrom": {"H81": 1.014, "Si189": 1.71, "Si132": 1.74}, "bond_angles_degrees": [114.5, 114.8, 120.1], "iao_charge": -1.02, "iao_charge_in_the_clean_stack": -1.03}, {"atom": "H81", "bonds_angstrom": {"N80": 1.014}, "iao_charge": 0.34, "iao_charge_in_the_clean_stack": 0.33}, {"atom": "N74", "bonds_angstrom": {"H75": 1.017, "Si189": 1.836, "Si108": 1.84}, "bond_angles_degrees": [113.9, 116.4, 127.1], "iao_charge": -0.72, "iao_charge_in_the_clean_stack": -1.03}], "distances_across_the_defect_angstrom": {"N80–H81": 1.01}, "largest_move_of_a_host_atom_angstrom": {"within 5 Å": 0.51, "beyond": 0.08}, "hirshfeld_spins": {"N74": 0.54, "N56": 0.23}, "hyperfine_couplings_MHz": [{"atom": "N74", "isotope": "N-14", "isotropic": 27.9, "principal_values": [-5.6, -5.1, 94.3]}, {"atom": "H75", "isotope": "H-1", "isotropic": -44.3, "principal_values": [-83.3, -51.1, 1.3]}, {"atom": "N56", "isotope": "N-14", "isotropic": 28.3, "principal_values": [13.7, 14.0, 57.2]}, {"atom": "N94", "isotope": "N-14", "isotropic": 4.2, "principal_values": [2.3, 2.4, 7.9]}], "localised_orbitals": [{"eV": 0.44, "spin": "down", "filling": 0.0, "share_on_the_near_atoms": 0.79, "largest_shares": {"N74": 0.48, "N56": 0.22}}], "included_correction_for_periodic_images_eV": 0.07}, {"charge": "0", "net_spin_moment_mu_B": 0, "atoms": [{"atom": "N80", "bonds_angstrom": {"H81": 1.012, "Si132": 1.725, "Si189": 1.741}, "bond_angles_degrees": [113.8, 115.2, 120.7], "iao_charge": -1.03, "iao_charge_in_the_clean_stack": -1.03}, {"atom": "H81", "bonds_angstrom": {"N80": 1.012}, "iao_charge": 0.33, "iao_charge_in_the_clean_stack": 0.33}], "distances_across_the_defect_angstrom": {"N80–H81": 1.01}, "largest_move_of_a_host_atom_angstrom": {"within 5 Å": 0.03, "beyond": 0.01}, "included_correction_for_periodic_images_eV": 0.0, "near_atoms_angstrom": {"N80": [-0.3, -0.04, 0.41], "H81": [0.3, 0.04, -0.41], "Si132": [-1.9, 0.57, 0.2], "Si189": [0.54, 0.18, 1.92], "O214": [-0.4, 1.56, -1.96], "H93": [0.48, -2.51, 0.07], "N56": [2.18, -0.23, 1.84], "N52": [-1.8, 2.32, 0.15], "Si179": [-0.62, 2.82, -0.95], "O240": [-2.94, 0.13, -0.98], "O254": [0.78, 3.09, -0.12], "N86": [-2.63, 0.63, 1.73], "N72": [-0.18, -0.85, 3.1], "N74": [0.68, 1.71, 2.74], "N92": [-0.05, -3.32, -0.22], "O228": [-1.33, -2.09, -2.32], "H75": [0.6, 2.54, 2.17], "H73": [-1.14, -0.53, 3.25], "H87": [-3.3, -0.01, 2.13]}}], "hydrogen's_vibrations_in_r²SCAN": {"charge": "0", "stretches_with_only_that_bond's_atoms_moving_per_cm": [{"bond": "N80–H81", "length_angstrom": 1.014, "with_H": {"harmonic": 3532, "anharmonic_fundamental": 3389}, "with_D": {"harmonic": 2581, "anharmonic_fundamental": 2504}}], "harmonic_modes_of_its_H_with_all_other_atoms_held_per_cm": [578, 1086, 3419], "their_zero_point_energy_eV": {"H": 0.315, "D": 0.223}}, "higher_forms_with_the_passivant": {"charge +1": {"r²SCAN": [{"eV_higher": 0.05, "net_spin_moment_mu_B": 1}]}}, "charges_tried_and_not_held_with_the_passivant": {"HSE06": {"+2": "the charge or a change of bonds went elsewhere in the stack"}, "r²SCAN": {"+2": "a hole lay in the stack's own filled states, wholly or in part"}}, "run_times": ["r²SCAN relaxation in our DFT code (264 atoms): 46 s on 16 vCPUs (AMD EPYC).", "search of the defect's forms with the learned potential PET-MAD, 2 runs (263 to 264 atoms): 203 to 294 s each on 16 vCPUs (AMD EPYC, Intel Xeon).", "r²SCAN single point with a search for lower states in our DFT code (264 atoms): 84 s on 16 vCPUs (AMD EPYC).", "r²SCAN rough single points on the proposed forms in our DFT code, 3 runs (263 to 264 atoms): 23 to 77 s each on 16 vCPUs (AMD EPYC, Intel Xeon 6975P-C).", "r²SCAN relaxation in our DFT code, 23 runs (263 to 264 atoms): 9 to 25 s each on one H100.", "r²SCAN single point with a search for lower states in our DFT code, 7 runs (263 to 264 atoms): 10 to 22 s each on one H100.", "HSE06 relaxation in our DFT code (264 atoms): 16 s on one H200.", "HSE06 single point with a search for lower states in our DFT code, 6 runs (263 to 264 atoms): 29 to 39 s each on one H100.", "HSE06 relaxation in our DFT code, 7 runs (263 to 264 atoms): 14 to 50 s each on one H100.", "HISS single point with a search for lower states in our DFT code, 5 runs (263 to 264 atoms): 42 to 49 s each on one H100.", "HISS single point with a search for lower states in our DFT code (264 atoms): 40 s on one H200.", "TASK single point with a search for lower states in our DFT code, 5 runs (263 to 264 atoms): 11 to 13 s each on one H100.", "TASK single point with a search for lower states in our DFT code (264 atoms): 91 s on 16 vCPUs (AMD EPYC).", "relaxations with a learned potential, and not DFT, 2 runs (264 atoms): 9 to 11 s each on one shared H100.", "r²SCAN displacements of hydrogen in our DFT code (264 atoms): 350 s on 16 vCPUs (AMD EPYC)."]}